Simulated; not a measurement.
{"formula": "CrMnP2", "space_group": "Pmn2_1", "property": "Bader charges", "method": {"name": "r²SCAN, with Bader's analysis of the density", "program": "our DFT code", "known_error": "In our tests on over 100 crystals, our DFT code's and VASP's mean charges of an element differed by 0.01 e in the median, and by about 0.3 e at most, in perchlorates, where our DFT code's match a calculation with all the electrons."}, "notes": ["A Bader charge is not an oxidation state: in a salt it's usually smaller, and in an alloy it also counts how the atoms share the space.", "Our own script averages the atoms' charges, and gives any maximum of the density on a bond between two like atoms of a non-metal or metalloid to those atoms.", "Electrons between the atoms, as in an electride, count as an atom's unless the density has a maximum there.", "The remaining notes are on the crystal's structure and ground state.", "r²SCAN puts the magnetic metals Cr, Fe and Co too low in energy beside many of their compounds, so one that has been made can seem unstable, most of all where that element is among its competing phases.", "r²SCAN can give a metal moments that are too large, or that the real one lacks, and can choose the wrong order."], "caution": "The crystal's structure or ground state is in some doubt; see the notes after the results.", "values": {"mean_charges_e": {"Cr": 1.01, "Mn": 0.89, "P": -0.95}, "mean_basin_volumes_Å3": {"Cr": 9.8, "Mn": 10.1, "P": 17.9}}, "structure": {"cell": {"a": 3.459, "b": 5.387, "c": 5.982}, "sites": [["Cr", "2a", 0, 0.238, 0], ["Mn", "2a", 0, 0.7367, 0.0882], ["P", "2a", 0, 0.0426, 0.3715], ["P", "2a", 0, 0.5531, 0.7183]], "relaxed_in": "r²SCAN", "starting_structure": "a calculated one from the Open Quantum Materials Database"}, "ground_state": {"method": "r²SCAN", "program": "our DFT code", "energy_above_hull_meV_per_atom": 13, "magnetic_order": "ferrimagnetic"}, "notes_on_the_results": {"notes": ["The remaining notes are on the crystal's structure and ground state.", "Another structure of this formula, one from the Materials Project in space group Pmc2_1, lies 7 meV per atom below the crystal."]}, "run_times": {"this_property": ["Our DFT code, r²SCAN single point with Bader charges (8 atoms, 770 k-points, spin-polarised): 48 s on 16 vCPUs (AMD EPYC)."]}}